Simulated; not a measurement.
{"formula": "C10H15N3OS", "space_group": "P-1", "property": "effective masses", "method": {"name": "r²SCAN+rVV10 without spin–orbit coupling or phonons, as the bare bands' conductivity masses, averaged over each edge's carriers at 300 K", "program": "The DFT code and BoltzTraP2 26.3.1"}, "notes": ["A carrier's mass is the harmonic mean over directions.", "The distance to the next band is the least at one k-point, among the states within 0.1 eV of the edge.", "A density-of-states mass gives the effective density of states at 300 K, and can lie under the conductivity mass where a band isn't parabolic.", "Values are capped at 50 mₑ. A heavier mass is only rough, and the interpolation's noise can make it far too light.", "Coordinates of k are in the reciprocal axes of the conventional cell.", "The remaining notes are on the crystal's structure and ground state.", "In a crystal of molecules, the gap in r²SCAN+rVV10 was typically 35 to 45% narrower than by G₀W₀ in our tests."], "structure": {"cell": {"a": 7.457, "b": 8.141, "c": 9.738, "alpha": 87.57, "beta": 68.09, "gamma": 85.12}, "sites": [["C", "2i", 0.0313, 0.2008, 0.0924], ["C", "2i", 0.0541, 0.3443, 0.6514], ["C", "2i", 0.1911, 0.246, 0.3882], ["C", "2i", 0.1836, 0.7578, 0.8193], ["C", "2i", 0.2172, 0.2418, 0.5361], ["C", "2i", 0.2618, 0.6071, 0.8831], ["C", "2i", 0.3191, 0.0272, 0.7263], ["C", "2i", 0.4283, 0.1588, 0.7295], ["C", "2i", 0.4861, 0.8423, 0.1643], ["C", "2i", 0.4858, 0.2869, 0.6166], ["H", "2i", 0.0536, 0.1818, 0.9766], ["H", "2i", 0.0674, 0.4733, 0.6156], ["H", "2i", 0.0877, 0.0896, 0.134], ["H", "2i", 0.0463, 0.2133, 0.4029], ["H", "2i", 0.0883, 0.6911, 0.3384], ["H", "2i", 0.0673, 0.3322, 0.7593], ["H", "2i", 0.1153, 0.3024, 0.0972], ["H", "2i", 0.2093, 0.3714, 0.3433], ["H", "2i", 0.2066, 0.7328, 0.7039], ["H", "2i", 0.1836, 0.5012, 0.8792], ["H", "2i", 0.2414, 0.6275, 0.9982], ["H", "2i", 0.2985, 0.1623, 0.3092], ["H", "2i", 0.3554, 0.8949, 0.8978], ["H", "2i", 0.4157, 0.5771, 0.8211], ["H", "2i", 0.4256, 0.41, 0.4543], ["O", "2i", 0.3881, 0.6192, 0.3883], ["N", "2i", 0.2974, 0.8975, 0.8173], ["N", "2i", 0.4052, 0.2998, 0.5122], ["N", "2i", 0.4166, 0.8451, 0.0756], ["S", "2i", 0.2148, 0.0235, 0.5938]], "relaxed_in": "r²SCAN+rVV10", "starting_structure": "a measured one from the Crystallography Open Database"}, "values": {"electron_mass_mₑ": 5.8, "electron_masses_by_direction_mₑ": {"at 4° from [101]": 2.8, "at 21° from [10−1]": 7.6, "at 4° from the normal to the ac plane": 31}, "electron_density_of_states_mass_mₑ": 5.1, "effective_density_of_conduction_states_at_300_K_per_cm3": 2.9e+20, "conduction_bottom_at": "zone-boundary point k = (0.5, 0, 0)", "distance_to_the_next_conduction_band_eV": 0.06, "hole_mass_mₑ": 6.1, "hole_masses_by_direction_mₑ": {"at 3° from c": 2.8, "at 5° from the normal to the bc plane": 8.3, "normal to the ac plane": "over 50"}, "hole_density_of_states_mass_mₑ": 6.5, "effective_density_of_valence_states_at_300_K_per_cm3": 4.2e+20, "valence_top_at": "zone-boundary point k = (0, 0.5, 0)", "distance_to_the_next_valence_band_eV": 0.1}, "ground_state": {"method": "r²SCAN+rVV10", "program": "dft", "energy_above_hull_meV_per_atom": 161, "magnetic_order": "none"}, "notes_on_the_results": {"notes": ["Holes, whose edge lies at the zone-boundary point k = (0, 0.5, 0): 2.76 mₑ at 3° from c, 8.29 at 5° from the normal to the bc plane and 140 normal to the ac plane, with a harmonic mean of 6.12. Their density-of-states mass, with all bands and valleys, is 6.51 mₑ. At the edge's own wavevector, the next band lies 0.29 eV lower. Among the states within 0.1 eV of the edge, that vertical distance falls to about 0.10 eV.", "The remaining notes are on the crystal's structure and ground state.", "Its volume ends 7% smaller than in the measured structure from which it began. The calculation leaves out thermal and zero-point expansion."], "on_the_method": {"known_error": "We have no test on crystals of molecules or on bands as narrow as its electrons' and holes', whose masses depend strongly on the functional, and whose real carriers often hop as small polarons."}}, "run_times": {"this_property": ["r²SCAN+rVV10 single point with band energies, 5 runs (60 atoms, 3×3×3 k-mesh): from 19 s (bands at 61 k-points) to 51 s (bands at 320 k-points) on 16 vCPUs, summing to 3.0 min.", "BoltzTraP2, band interpolation and Boltzmann transport (60 atoms, 4 bands, 441 irreducible k-points): 6 s on 4 vCPUs (Intel Xeon).", "Together these used 48 vCPU-minutes."]}}